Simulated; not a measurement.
{"formula": "ZrN", "space_group": "Fm-3m", "property": "relaxed structure and ground state", "method": {"name": "vdW-DF-cx", "program": "VASP 6.6.1", "in_general": "The crystal is relaxed with density functional theory in VASP, a plane-wave PAW code, using vdW-DF-cx, a nonlocal van der Waals functional, with spin. DFT starts from a learned potential's guess (PET-MAD or PET-OMat) where that lies near the starting structure, and from the starting structure too where the guess goes far. A few collinear magnetic orders are tried wherever a moment survives, and the relaxation keeps the starting symmetry unless such an order lowers it. All this is at 0 K, for perfectly ordered crystals, without zero-point energy, spin–orbit coupling or a Hubbard U. VASP gives the energies, forces and stresses, and our own optimiser moves the atoms and the cell, with the stress corrected for the finite cutoff."}, "values": {"volume_Å3_per_atom": 11.88, "density_g_per_cm3": 7.36, "formation_energy_eV_per_atom": -1.982, "band_gap_eV": 0.0, "magnetic_order": "none"}, "structure": {"cell": {"a": 4.563}, "sites": [["Zr", "4a", 0, 0, 0], ["N", "4b", 0.5, 0.5, 0.5]], "relaxed_in": "vdW-DF-cx", "starting_structure": "a measured one from the Crystallography Open Database", "before_relaxation": {"space_group": "Fm-3m", "cell": {"a": 4.578}, "sites": [["Zr", "4a", 0, 0, 0], ["N", "4b", 0.5, 0.5, 0.5]]}}, "measured": ["Measured at an unlisted temperature: a = 4.578 Å (Monatshefte für Chemie 106, 1137, 1975; COD 1538058). The relaxed volume is 1.0% smaller."], "notes_on_the_results": {"notes": ["Relaxed ZrN: space group Fm-3m, 2 atoms in the primitive cell, 11.88 Å³ per atom, 7.36 g/cm³", "Neighbours: Zr has 6 N at 2.28 Å and 12 Zr at 3.23 Å [ZrN₆ octahedron]. N has 6 Zr at 2.28 Å.", "Formation energy: −1.982 eV per atom, from hcp Zr (space group P6_3/mmc) and N₂ molecules.", "Magnetism: no moments. No lower state came from starting with parallel spins.", "Band gap (vdW-DF-cx): none, so it is a metal. The density of states at the Fermi level, averaged over about 0.1 eV, is 0.33 per eV per atom."]}, "run_times": {"this_calculation": ["VASP, vdW-DF-cx single point, 3 runs (2 atoms, light settings): from 9 s (12×12×12 k-mesh) to 17 s (6×6×6 k-mesh, spin-polarised) on 16 vCPUs (AMD EPYC), summing to 42 s.", "The learned potential PET-OMat, finite-difference Hessian to precondition DFT's relaxation, 2 runs (2 atoms): 9 to 11 s each on 4 vCPUs (Intel Xeon).", "VASP, vdW-DF-cx relaxation, 2 runs (2 atoms, 3 steps): 27 s (12×12×12 k-mesh) and 80 s (17×17×17 k-mesh) on 16 vCPUs.", "VASP, vdW-DF-cx single point with band energies (2 atoms, 12×12×12 k-mesh, bands at 145 k-points): 24 s on 16 vCPUs (AMD EPYC).", "Together these used 47 vCPU-minutes."]}}